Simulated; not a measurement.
{"formula": "Cu6AlGe", "space_group": "Pmm2", "property": "Bader charges", "method": {"name": "r²SCAN, with Bader's analysis of the density", "program": "our DFT code", "known_error": "In our tests on over 100 crystals, our DFT code's and VASP's mean charges of an element differed by 0.01 e in the median, and by about 0.3 e at most, in perchlorates, where our DFT code's match a calculation with all the electrons."}, "notes": ["A Bader charge is not an oxidation state: in a salt it's usually smaller, and in an alloy it also counts how the atoms share the space.", "Our own script averages the atoms' charges, and gives any maximum of the density on a bond between two like atoms of a non-metal or metalloid to those atoms.", "Electrons between the atoms, as in an electride, count as an atom's unless the density has a maximum there."], "structure": {"cell": {"a": 4.172, "b": 5.197, "c": 4.504}, "sites": [["Cu", "1a", 0, 0, 0], ["Cu", "1d", 0.5, 0.5, 0.3328], ["Cu", "2g", 0, 0.2498, 0.5008], ["Cu", "2h", 0.5, 0.2521, 0.8309], ["Al", "1b", 0, 0.5, 0.9916], ["Ge", "1c", 0.5, 0, 0.3317]], "relaxed_in": "r²SCAN", "starting_structure": "a calculated one from the Open Quantum Materials Database"}, "values": {"mean_charges_e": {"Cu": -0.25, "Al": 1.56, "Ge": -0.07}, "mean_basin_volumes_Å3": {"Cu": 12.6, "Al": 7.5, "Ge": 14.6}}, "ground_state": {"method": "r²SCAN", "program": "our DFT code", "energy_above_hull_meV_per_atom": 16, "magnetic_order": "none"}, "run_times": {"this_property": ["Our DFT code, r²SCAN single point with Bader charges (8 atoms, 882 k-points): 57 s on 4 vCPUs (AMD EPYC)."]}}